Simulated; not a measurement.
{"formula": "Fe3Pt5", "space_group": "C2/c", "property": "plasma frequency and Fermi velocity", "method": {"name": "r²SCAN", "program": "The DFT code and BoltzTraP2 26.3.1", "known_error": "In our tests on 28 metals, its plasma frequencies missed the measured ones by 13% in the median and were mostly too high, most of all in the magnets Fe and FeSn, at 1.7 and 2.6 times the measured."}, "notes": ["BoltzTraP2 interpolated the bands from 1882 irreducible k-points. The sums over the Fermi surface are at 300 K, without spin–orbit coupling. The plasma frequency is Drude's, unscreened. All electrons are taken to have one mean free path λ, which isn't calculated. Correlations that make electrons heavier are left out.", "These are the figures of the magnetic order that is given, and can change much with that order.", "The remaining notes are on the crystal's structure and ground state.", "r²SCAN puts the magnetic metals Cr, Fe and Co too low in energy beside many of their compounds, so one that has been made can seem unstable, most of all where that element is among its competing phases.", "r²SCAN can give a metal moments that are too large, or that the real one lacks, and can choose the wrong order."], "caution": "The crystal's structure or ground state is in some doubt; see the notes after the results.", "structure": {"cell": {"a": 10.469, "b": 9.508, "c": 5.193, "beta": 117.13}, "sites": [["Fe", "4e", 0, 0.0288, 0.25], ["Fe", "8f", 0.1221, 0.2979, 0.507], ["Pt", "4e", 0, 0.539, 0.25], ["Pt", "8f", 0.1217, 0.2045, 0.0237], ["Pt", "8f", 0.2408, 0.0504, 0.7274]], "relaxed_in": "r²SCAN", "starting_structure": "a calculated one from the Alexandria database"}, "values": {"plasma_frequency_eV": 4.14, "rms_fermi_velocity_1e5_m_per_s": 4.37, "resistivity_times_mean_free_path_1e-16_ohm_m2": 16.3, "lowest_plasma_frequency_eV": 3.35, "highest_plasma_frequency_eV": 4.5, "resistivity_times_mean_free_path_along_best_axis_1e-16_ohm_m2": 13.3, "resistivity_times_mean_free_path_along_worst_axis_1e-16_ohm_m2": 23.9, "spin_polarisation_of_current_percent": 67}, "ground_state": {"method": "r²SCAN", "program": "dft", "energy_above_hull_meV_per_atom": 42, "magnetic_order": "ferromagnetic"}, "notes_on_the_results": {"notes": ["The plasma frequency is 4.50 eV at 17° from c, 4.47 at 17° from the normal to the bc plane and 3.35 along b, with a root mean square of 4.14.", "The resistivity times λ is 13.3 × 10⁻¹⁶ Ω m² at 14° from the normal to the ab plane, 14.9 at 14° from a and 23.9 along b, with a harmonic mean of 16.3.", "The mean plasma frequency is 3.78 eV for the majority spin and 1.69 eV for the minority spin, which add in squares. In these sums the two spins have 0.13 and 0.36 states per eV and atom, with root-mean-square velocities of 7.71 and 2.08 × 10⁵ m/s. With one relaxation time, the current's spin polarisation is 67%, in favour of the majority spin.", "The remaining notes are on the crystal's structure and ground state.", "Another structure of this formula, one from Alexandria in space group Cmmm, lies 41 meV per atom below the crystal."]}, "run_times": {"this_property": ["r²SCAN single point with band energies, 20 runs (16 atoms, 486 k-points, spin-polarised): from 42 s (bands at 160 k-points) to 2.3 min (bands at 129 k-points) on 16 vCPUs, summing to 29 min.", "BoltzTraP2, band interpolation and Boltzmann transport, 4 runs (16 atoms, 16 bands): from 13 s (110 irreducible k-points) to 32 s (1,882 irreducible k-points) on 4 vCPUs (AMD EPYC), summing to 85 s.", "Together these used 7.7 vCPU-hours."]}}